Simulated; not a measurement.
{"formula": "CdCl2", "space_group": "P-3m1", "property": "electric field gradients and quadrupole couplings", "method": {"name": "r²SCAN+rVV10", "program": "dft", "known_error": "In our tests on 74 crystals, 83 quadrupole couplings of various elements lay typically 10% from the measured ones, and within 25% four times in five, though small ones can be far off."}, "notes": ["The gradients are for atoms at rest. Vzz is the tensor's principal value of largest size. A coupling is the size of eQVzz/h, for the isotope's tabulated quadrupole moment Q (Stone, IAEA, INDC(NDS)-0833, 2021).", "The remaining notes are on the crystal's structure and ground state.", "The gap of a halide in r²SCAN+rVV10 is typically 25 to 35% too narrow, by our tests."], "values": {"sites": {"Cd": {"Vzz_1e21_V_per_m2": 1.83, "asymmetry": 0.0}, "Cl": {"Vzz_1e21_V_per_m2": -2.92, "asymmetry": 0.0, "Vzz_axis": "along c", "isotope": "35Cl", "quadrupole_coupling_size_MHz": 5.77, "highest_NQR_line_MHz": 2.89}}}, "structure": {"cell": {"a": 3.829, "c": 5.827}, "sites": [["Cd", "1a", 0, 0, 0], ["Cl", "2d", "1/3", "2/3", 0.2469]], "relaxed_in": "r²SCAN+rVV10", "starting_structure": "a calculated one from the Materials Project"}, "ground_state": {"method": "r²SCAN+rVV10", "program": "dft", "energy_above_hull_meV_per_atom": 0, "magnetic_order": "none"}, "notes_on_the_results": {"notes": ["By Löwdin's projections, Cl's p orbital along the axis of Vzz holds 1.90 electrons, and the two across it 1.87 each on average. These counts move charge from anions to cations, so they compare only between sites with like neighbours, and to about 0.03 electron. In our tests an imbalance of under 0.2 electron followed the gradient poorly.", "The remaining notes are on the crystal's structure and ground state.", "The crystal's relaxation began in space group C2/m with 3 atoms in the primitive cell, and ended within 0.03 Å of the higher symmetry of space group P-3m1."]}, "run_times": {"this_property": ["r²SCAN+rVV10 single point with electric field gradients (3 atoms, 576 k-points): 13 s on 4 vCPUs (Intel Xeon).", "r²SCAN+rVV10 single point (3 atoms, 576 k-points): 11 s on 4 vCPUs (Intel Xeon).", "Together these used 96 vCPU-seconds."]}}